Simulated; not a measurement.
{"formula": "SmBiO4", "space_group": "C2/c", "property": "effective masses", "method": {"name": "r²SCAN without spin–orbit coupling or phonons, as the bare bands' conductivity masses, averaged over each edge's carriers at 300 K", "program": "Our DFT code and BoltzTraP2 26.3.1"}, "notes": ["A carrier's mass is the harmonic mean over directions.", "The distance to the next band is the least at one k-point, among the states within 0.1 eV of the edge.", "Spin–orbit coupling on its heavy atoms can change the masses markedly.", "Real 4f levels, which are left out, can lie within the gap, and then take the place of a band edge.", "Coordinates of k are in the reciprocal axes of the conventional cell.", "The remaining notes are on the crystal's structure and ground state.", "Sm is calculated as trivalent, with its 4f electrons held in the core, so their moment and levels are left out. Its PAW file is pslibrary's, regenerated with an added f projector that was set by agreement with VASP.", "Sm's empty 4f level may really lie below the conduction band, and narrow the gap.", "The gap in r²SCAN is typically 20 to 30% too narrow, by our tests.", "The ground state's values with spin–orbit coupling are our DFT code's without it, plus the changes that VASP finds in r²SCAN, since our DFT code can't add it with our PAW files that hold 4f electrons in the core."], "caution": "Some of these results are doubtful; see the notes after them.", "structure": {"cell": {"a": 7.307, "b": 11.289, "c": 5.287, "beta": 130.53}, "sites": [["Sm", "4e", 0, 0.1354, 0.25], ["Bi", "4e", 0, 0.6013, 0.25], ["O", "8f", 0.1689, 0.2839, 0.6667], ["O", "8f", 0.2417, 0.472, 0.2266]], "relaxed_in": "r²SCAN", "starting_structure": "a calculated one from the Materials Project"}, "values": {"electron_mass_mₑ": 0.39, "electron_masses_by_direction_mₑ": {"at 4° from c": 0.32, "along b": 0.42, "at 4° from the normal to the bc plane": 0.46}, "electron_density_of_states_mass_mₑ": 0.38, "effective_density_of_conduction_states_at_300_K_per_cm3": 5.8e+18, "conduction_bottom_at": "Γ", "distance_to_the_next_conduction_band_eV": 1.29, "hole_mass_mₑ": 3.9, "hole_masses_by_direction_mₑ": {"at 12° from the normal to the ab plane": 2.9, "along b": 4.7, "at 12° from a": 4.8}, "hole_density_of_states_mass_mₑ": 4.0, "effective_density_of_valence_states_at_300_K_per_cm3": 2e+20, "valence_top_at": "zone-boundary point k = (0, 1, 0)", "distance_to_the_next_valence_band_eV": 0.1}, "ground_state": {"method": "r²SCAN", "program": "our DFT code", "energy_above_hull_meV_per_atom": 7, "magnetic_order_without_4f_moments": "none"}, "notes_on_the_results": {"notes": ["The gap of these bands, 1.25 eV, is well under HSE06's with spin–orbit coupling, 2.28, so their edges may be other states than the real ones, or have other shapes.", "The remaining notes are on the crystal's structure and ground state.", "The crystal lies 7 meV per atom above another structure of this formula, one built by analogy with a form of PrBiO₄, in space group P2_1/c."], "on_the_method": {"known_error": "We have no test on bands as narrow as its holes', whose masses depend strongly on the functional, and whose real carriers often hop as small polarons."}}, "run_times": {"this_property": ["Our DFT code, r²SCAN single point with band energies (12 atoms, 60 k-points, bands at 93 k-points): 29 s on 4 vCPUs (Intel Xeon).", "Our DFT code, r²SCAN single point with band energies, 4 runs (12 atoms, 60 k-points): from 9 s to 16 s (both of those: bands at 320 k-points) on 16 vCPUs (Intel Xeon), summing to 48 s.", "BoltzTraP2, band interpolation and Boltzmann transport (12 atoms, 5 bands, 534 irreducible k-points): 8 s on 4 vCPUs (AMD EPYC).", "Together these used 15 vCPU-minutes."]}}